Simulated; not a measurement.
{"formula": "Ca2Rh3PdGe4", "space_group": "P-4m2", "property": "Bader charges", "method": {"name": "r²SCAN, with Bader's analysis of the density", "program": "our DFT code", "known_error": "In our tests on over 100 crystals, our DFT code's and VASP's mean charges of an element differed by 0.01 e in the median, and by about 0.3 e at most, in perchlorates, where our DFT code's match a calculation with all the electrons."}, "notes": ["Sites are numbered by element in the order of the structure's list, and are given only where an element's atoms differ by 0.05 e or more.", "A Bader charge is not an oxidation state: in a salt it's usually smaller, and in an alloy it also counts how the atoms share the space.", "Our own script averages the atoms' charges, and gives any maximum of the density on a bond between two like atoms of a non-metal or metalloid to those atoms.", "Electrons between the atoms, as in an electride, count as an atom's unless the density has a maximum there."], "values": {"mean_charges_e": {"Ca": 1.43, "Rh": -0.86, "Pd": -0.56, "Ge": 0.07}, "charges_of_unlike_sites_e": {"Rh1": -0.61, "Rh2": -0.98, "Ge1": 0.13, "Ge2": 0.13, "Ge3": 0.01}, "mean_basin_volumes_Å3": {"Ca": 13.4, "Rh": 21.3, "Pd": 19.9, "Ge": 17.4}}, "structure": {"cell": {"a": 4.212, "c": 10.147}, "sites": [["Ca", "2g", 0, 0.5, 0.2552], ["Rh", "1a", 0, 0, 0], ["Rh", "2g", 0, 0.5, 0.6278], ["Pd", "1b", 0.5, 0.5, 0], ["Ge", "1c", 0.5, 0.5, 0.5], ["Ge", "1d", 0, 0, 0.5], ["Ge", "2g", 0, 0.5, 0.8675]], "relaxed_in": "r²SCAN", "starting_structure": "a calculated one from the Alexandria database"}, "ground_state": {"method": "r²SCAN", "program": "our DFT code", "energy_above_hull_meV_per_atom": 85, "magnetic_order": "none"}, "run_times": {"this_property": ["Our DFT code, r²SCAN single point with Bader charges (10 atoms, 486 k-points): 44 s on 4 vCPUs (AMD EPYC)."]}}